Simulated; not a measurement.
{"material": "Cu₃Au(111) on LaB₆(111) (calcium hexaboride structure)", "family": "metal films on borides", "design": {"metal": "Cu3Au(111)", "substrate": "LaB6(111)"}, "interface": "Cu₃Au(111) on LaB₆(111) (calcium hexaboride structure)", "metal_structure": "L1₂", "model": "A clean film on a clean face, at 0 K. It is strained to a common cell with at least six of its atoms to a layer, and never to a smaller one or a multiple of that, even where the two lattices match, so it usually meets the face at many different sites. The work of adhesion is the work to part them, or twice the metal's surface energy if that is less. The contact angle follows from it by the Young–Dupré equation.", "method": "r²SCAN+rVV10 with PAW at 450 eV, in the DFT code. The learned potential PET-MAD searched for the face's reconstruction and the film's placing, and DFT relaxed the lowest that it found, with the ceramic's lower half held and the film's outer layers rigid. There is no dipole correction. Each material's crystal and surface energy, and an insulator's band edges, were calculated once beforehand, and aren't among this design's timed runs.", "check_against_measurements": {"summary": "The work of adhesion was compared with published wetting, mostly read at second hand (Samsonov 1973, Passerone 2006 and 2007, and others). Nearly all is of liquid drops, whose works were divided by 0.78, the median ratio of the liquids' measured tensions to the calculated surface energies. On 18 pairs, changes were 1.21 J/m² off, against 1.36 for predicting none. All 18 were calculated to wet fully, though 13 were measured at over 90°, perhaps on oxidised faces. Each value is then twice the metal's surface energy, whatever the substrate. With one disputed pair, Cu on TiB₂, the method is no better than predicting no change. The height is unchecked. Those pairs are all on TiB₂, ZrB₂ and HfB₂, so the other borides are unchecked, as are films of Sb, Bi and compounds.", "properties": {"work of adhesion": {"bar": "missed, with an error in a change of 1.21 J/m² where at most 0.45 was allowed, and 55% of signs right where 80% were needed", "least_change_taken_as_resolved": "1.3 J/m²"}}}, "known_limit": "The work to part is the strained film's, while the metal's surface energy is the unstrained one. The contact angle, the cap on the work of adhesion and any interface energy therefore mix the two, and may be biased where the strain changes the film's area by over 5%, as it does in this cell. The size of that bias wasn't calculated.", "warnings": ["The film is perfectly ordered, and none of its elements is let gather at a face. Its contact angle is only formal."], "work_of_adhesion_J_per_m2": 1.75, "work_to_part_J_per_m2": 1.75, "work_to_part_before_sides_relax_J_per_m2": 2.49, "work_to_part_by_PET_MAD_J_per_m2": 1.31, "given_back_as_sides_relax_J_per_m2": {"film": 0.4, "ceramic": 0.35}, "contact_angle_degrees": 86, "metal_surface_energy_J_per_m2": 1.63, "ceramic_surface_energy_mean_of_both_faces_J_per_m2": 1.83, "first_layer_above_highest_ceramic_atom_angstrom": 1.83, "first_layer_to_nearest_ceramic_atom": {"Au–B": {"least_angstrom": 2.25, "mean_angstrom": 2.63, "film_atoms": 4, "film_atoms_near_the_least": 3, "near_means_within_angstrom": 0.35}, "Au–La": {"least_angstrom": 2.96, "mean_angstrom": 3.71, "film_atoms": 4, "film_atoms_near_the_least": 1, "near_means_within_angstrom": 0.35}, "Cu–B": {"least_angstrom": 2.16, "mean_angstrom": 2.37, "film_atoms": 12, "film_atoms_near_the_least": 10, "near_means_within_angstrom": 0.35}, "Cu–La": {"least_angstrom": 3.03, "mean_angstrom": 3.22, "film_atoms": 12, "film_atoms_near_the_least": 9, "near_means_within_angstrom": 0.35}}, "in_the_top_angstrom_of_a_cell_of_the_bare_face": "6 B and 1 La", "area_angstrom2": 89.4, "film_principal_strains": [-0.0335, -0.0335], "angle_as_laid_between_film_shortest_in_plane_bond_and_face_shortest_repeat_degrees": 30.0, "k_mesh": [3, 3, 1], "crystals": ["LaB₆ is indexed in Pm-3m, with a = 4.147 Å, as DFT relaxed it. It started from the Crystallography Open Database's entry 2104747, which PET-MAD relaxed first.", "Cu₃Au is indexed in Pm-3m, with a = 3.716 Å, as DFT relaxed it. It started from the Crystallography Open Database's entry 9013496, which PET-MAD relaxed first."], "structure_relaxed_by_PET_MAD": {"cell_angstrom": [[8.797, 5.079, 0.0], [-0.0, 10.158, 0.0], [0.0, 0.0, 27.721]], "elements": ["B", "B", "B", "B", "B", "B", "B", "B", "B", "La", "La", "La", "B", "B", "B", "B", "B", "B", "B", "B", "B", "B", "B", "B", "B", "B", "B", "B", "B", "B", "La", "La", "La", "B", "B", "B", "B", "B", "B", "B", "B", "B", "B", "B", "B", "B", "B", "B", "B", "B", "B", "La", "La", "La", "B", "B", "B", "B", "B", "B", "B", "B", "B", "B", "B", "B", "B", "B", "B", "B", "B", "B", "La", "La", "La", "B", "B", "B", "B", "B", "B", "B", "B", "B", "Cu", "Cu", "Cu", "Cu", "Cu", "Cu", "Cu", "Cu", "Cu", "Cu", "Cu", "Cu", "Au", "Au", "Au", "Au", "Cu", "Cu", "Cu", "Cu", "Cu", "Cu", "Cu", "Cu", "Cu", "Cu", "Cu", "Cu", "Au", "Au", "Au", "Au", "Cu", "Cu", "Cu", "Cu", "Cu", "Cu", "Cu", "Cu", "Cu", "Cu", "Cu", "Cu", "Au", "Au", "Au", "Au", "Cu", "Cu", "Cu", "Cu", "Cu", "Cu", "Cu", "Cu", "Cu", "Cu", "Cu", "Cu", "Au", "Au", "Au", "Au"], "positions_angstrom": [[3.741, 4.613, 5.5], [6.673, 9.692, 5.5], [0.809, 9.692, 5.5], [5.865, 11.091, 5.501], [0.0, 0.933, 5.501], [2.933, 6.012, 5.501], [7.989, 14.77, 5.502], [2.125, 4.612, 5.502], [5.057, 9.691, 5.502], [2.932, 1.693, 5.956], [5.864, 6.772, 5.956], [8.796, 11.85, 5.956], [4.993, 3.889, 6.272], [7.925, 8.968, 6.272], [2.061, 8.968, 6.272], [5.864, 12.537, 6.272], [8.796, 7.458, 6.272], [2.932, 7.458, 6.272], [6.736, 3.889, 6.273], [0.872, 3.889, 6.273], [3.804, 8.968, 6.273], [6.746, 13.034, 7.732], [0.881, 2.876, 7.732], [3.814, 7.955, 7.732], [5.864, 4.404, 7.731], [8.796, 9.483, 7.731], [2.932, 9.483, 7.731], [4.982, 2.877, 7.731], [7.914, 7.955, 7.731], [2.05, 7.955, 7.731], [0.002, 10.155, 8.316], [2.934, 5.076, 8.316], [5.866, 10.155, 8.316], [2.052, 2.201, 8.723], [4.984, 7.28, 8.723], [7.917, 12.358, 8.723], [2.932, 10.834, 8.723], [5.864, 5.756, 8.723], [-0.0, 5.756, 8.723], [3.812, 2.201, 8.723], [6.744, 7.28, 8.723], [0.88, 7.28, 8.723], [3.807, 11.34, 10.171], [6.744, 6.264, 10.164], [0.879, 6.266, 10.167], [2.935, 2.705, 10.171], [5.862, 7.787, 10.164], [-0.004, 7.786, 10.167], [2.054, 1.188, 10.17], [4.986, 6.26, 10.163], [7.92, 11.338, 10.166], [5.87, 13.546, 10.844], [8.793, 8.452, 10.85], [2.945, 8.453, 10.849], [4.981, 10.662, 11.168], [7.917, 5.589, 11.172], [2.053, 5.583, 11.165], [2.933, 4.059, 11.168], [5.859, 9.138, 11.171], [8.794, 14.223, 11.164], [0.878, 10.667, 11.17], [3.813, 5.581, 11.17], [6.741, 10.66, 11.165], [3.817, 4.565, 12.626], [6.747, 9.639, 12.622], [0.901, 9.634, 12.59], [5.863, 11.196, 12.591], [8.794, 6.096, 12.632], [2.934, 6.098, 12.622], [7.909, 14.724, 12.625], [2.028, 4.553, 12.59], [4.979, 9.642, 12.627], [2.937, 11.846, 12.995], [5.868, 6.765, 12.906], [8.795, 11.85, 12.963], [4.964, 3.871, 13.662], [7.92, 8.984, 13.649], [2.075, 8.943, 13.581], [5.868, 12.557, 13.58], [0.016, 2.358, 13.669], [2.909, 7.443, 13.642], [6.753, 14.029, 13.645], [0.847, 3.875, 13.584], [3.807, 8.988, 13.665], [10.13, 6.824, 15.607], [10.289, 11.908, 15.568], [14.656, 9.368, 15.571], [14.666, 14.365, 14.741], [7.994, 7.996, 15.573], [7.989, 13.108, 15.58], [12.46, 10.601, 14.729], [12.474, 15.515, 15.619], [8.03, 5.488, 14.755], [8.089, 10.502, 15.558], [12.565, 8.117, 15.617], [12.507, 13.08, 15.571], [10.362, 9.362, 15.67], [10.16, 14.449, 15.666], [14.646, 11.841, 15.858], [14.651, 16.808, 15.666], [11.714, 9.298, 17.892], [11.702, 14.367, 17.862], [7.342, 6.775, 17.921], [7.32, 11.843, 17.847], [9.508, 10.581, 17.839], [9.52, 5.498, 17.88], [13.892, 13.127, 17.924], [13.93, 8.035, 17.851], [9.508, 8.048, 17.855], [9.51, 13.1, 17.833], [13.913, 10.547, 17.925], [13.909, 15.652, 17.88], [11.729, 11.822, 17.776], [11.716, 6.764, 17.765], [7.294, 9.302, 17.775], [7.328, 4.244, 17.782], [8.784, 9.301, 20.076], [8.784, 14.38, 20.076], [13.182, 11.84, 20.076], [13.182, 16.919, 20.076], [10.983, 8.031, 20.076], [10.983, 13.11, 20.076], [15.382, 10.571, 20.076], [15.381, 15.65, 20.076], [10.983, 10.571, 20.076], [10.983, 15.65, 20.076], [15.382, 13.11, 20.076], [15.382, 18.189, 20.076], [8.784, 6.762, 20.076], [8.784, 11.841, 20.076], [13.182, 9.301, 20.076], [13.182, 14.38, 20.076], [10.25, 6.762, 22.221], [10.25, 11.84, 22.221], [14.648, 9.301, 22.221], [14.648, 14.38, 22.221], [8.051, 8.031, 22.221], [8.051, 13.11, 22.221], [12.449, 10.571, 22.221], [12.449, 15.65, 22.221], [8.051, 5.492, 22.221], [8.051, 10.571, 22.221], [12.449, 8.031, 22.221], [12.449, 13.11, 22.221], [10.25, 9.301, 22.221], [10.25, 14.38, 22.221], [14.648, 11.841, 22.221], [14.648, 16.919, 22.221]]}, "structure_relaxed_by_DFT": {"cell_angstrom": [[8.797, 5.079, 0.0], [-0.0, 10.158, 0.0], [0.0, 0.0, 27.721]], "elements": ["B", "B", "B", "B", "B", "B", "B", "B", "B", "La", "La", "La", "B", "B", "B", "B", "B", "B", "B", "B", "B", "B", "B", "B", "B", "B", "B", "B", "B", "B", "La", "La", "La", "B", "B", "B", "B", "B", "B", "B", "B", "B", "B", "B", "B", "B", "B", "B", "B", "B", "B", "La", "La", "La", "B", "B", "B", "B", "B", "B", "B", "B", "B", "B", "B", "B", "B", "B", "B", "B", "B", "B", "La", "La", "La", "B", "B", "B", "B", "B", "B", "B", "B", "B", "Cu", "Cu", "Cu", "Cu", "Cu", "Cu", "Cu", "Cu", "Cu", "Cu", "Cu", "Cu", "Au", "Au", "Au", "Au", "Cu", "Cu", "Cu", "Cu", "Cu", "Cu", "Cu", "Cu", "Cu", "Cu", "Cu", "Cu", "Au", "Au", "Au", "Au", "Cu", "Cu", "Cu", "Cu", "Cu", "Cu", "Cu", "Cu", "Cu", "Cu", "Cu", "Cu", "Au", "Au", "Au", "Au", "Cu", "Cu", "Cu", "Cu", "Cu", "Cu", "Cu", "Cu", "Cu", "Cu", "Cu", "Cu", "Au", "Au", "Au", "Au"], "positions_angstrom": [[3.741, 4.613, 5.5], [6.673, 9.692, 5.5], [0.809, 9.692, 5.5], [5.865, 11.091, 5.501], [0.0, 0.933, 5.501], [2.933, 6.012, 5.501], [7.989, 14.77, 5.502], [2.125, 4.612, 5.502], [5.057, 9.691, 5.502], [2.932, 1.693, 5.956], [5.864, 6.772, 5.956], [8.796, 11.85, 5.956], [4.993, 3.889, 6.272], [7.925, 8.968, 6.272], [2.061, 8.968, 6.272], [5.864, 12.537, 6.272], [8.796, 7.458, 6.272], [2.932, 7.458, 6.272], [6.736, 3.889, 6.273], [0.872, 3.889, 6.273], [3.804, 8.968, 6.273], [6.746, 13.034, 7.732], [0.881, 2.876, 7.732], [3.814, 7.955, 7.732], [5.864, 4.404, 7.731], [8.796, 9.483, 7.731], [2.932, 9.483, 7.731], [4.982, 2.877, 7.731], [7.914, 7.955, 7.731], [2.05, 7.955, 7.731], [0.002, 10.155, 8.316], [2.934, 5.076, 8.316], [5.866, 10.155, 8.316], [2.052, 2.201, 8.723], [4.984, 7.28, 8.723], [7.917, 12.358, 8.723], [2.932, 10.834, 8.723], [5.864, 5.756, 8.723], [0.0, 5.756, 8.723], [3.812, 2.201, 8.723], [6.744, 7.28, 8.723], [0.88, 7.28, 8.723], [3.812, 11.34, 10.167], [6.747, 6.262, 10.158], [0.882, 6.263, 10.163], [2.933, 2.709, 10.167], [5.862, 7.791, 10.158], [-0.002, 7.79, 10.164], [2.049, 1.185, 10.167], [4.98, 6.26, 10.158], [7.914, 11.34, 10.164], [5.861, 13.551, 10.7], [8.788, 8.461, 10.7], [2.936, 8.461, 10.702], [4.975, 10.66, 11.147], [7.912, 5.591, 11.14], [2.053, 5.59, 11.142], [2.937, 4.058, 11.147], [5.859, 9.136, 11.141], [8.788, 14.22, 11.143], [0.877, 10.674, 11.148], [3.815, 5.586, 11.14], [6.745, 10.659, 11.144], [3.825, 4.572, 12.596], [6.747, 9.631, 12.594], [0.891, 9.64, 12.564], [5.862, 11.189, 12.563], [8.782, 6.108, 12.597], [2.94, 6.108, 12.591], [7.895, 14.729, 12.591], [2.032, 4.561, 12.562], [4.975, 9.632, 12.597], [2.929, 11.85, 12.978], [5.86, 6.77, 12.877], [8.793, 11.85, 12.942], [4.97, 3.868, 13.612], [7.931, 8.985, 13.595], [2.078, 8.949, 13.524], [5.864, 12.562, 13.523], [0.02, 2.37, 13.616], [2.906, 7.456, 13.59], [6.742, 14.026, 13.588], [0.842, 3.876, 13.522], [3.794, 8.99, 13.613], [10.113, 6.805, 15.621], [10.287, 11.891, 15.578], [14.662, 9.368, 15.538], [14.666, 14.384, 14.719], [7.992, 8.004, 15.54], [7.998, 13.114, 15.58], [12.443, 10.588, 14.712], [12.488, 15.511, 15.622], [8.048, 5.482, 14.717], [8.078, 10.517, 15.571], [12.558, 8.139, 15.626], [12.504, 13.075, 15.539], [10.33, 9.342, 15.633], [10.182, 14.43, 15.633], [14.648, 11.842, 15.841], [14.646, 16.838, 15.632], [11.713, 9.295, 17.843], [11.698, 14.364, 17.843], [7.352, 6.778, 17.881], [7.327, 11.844, 17.807], [9.511, 10.579, 17.806], [9.526, 5.495, 17.841], [13.886, 13.134, 17.882], [13.94, 8.025, 17.843], [9.512, 8.057, 17.842], [9.517, 13.103, 17.808], [13.913, 10.534, 17.882], [13.912, 15.658, 17.841], [11.736, 11.819, 17.756], [11.717, 6.763, 17.748], [7.29, 9.298, 17.754], [7.33, 4.251, 17.757], [8.784, 9.302, 20.023], [8.784, 14.381, 20.023], [13.183, 11.841, 20.023], [13.183, 16.92, 20.023], [10.984, 8.032, 20.023], [10.984, 13.111, 20.023], [15.382, 10.572, 20.023], [15.382, 15.65, 20.023], [10.984, 10.572, 20.023], [10.984, 15.651, 20.023], [15.382, 13.111, 20.023], [15.382, 18.19, 20.023], [8.784, 6.763, 20.023], [8.784, 11.842, 20.023], [13.183, 9.302, 20.023], [13.183, 14.381, 20.023], [10.25, 6.763, 22.169], [10.25, 11.841, 22.169], [14.649, 9.302, 22.169], [14.649, 14.381, 22.169], [8.051, 8.032, 22.169], [8.051, 13.111, 22.169], [12.45, 10.572, 22.169], [12.45, 15.65, 22.169], [8.051, 5.493, 22.169], [8.051, 10.572, 22.169], [12.45, 8.032, 22.169], [12.45, 13.111, 22.169], [10.251, 9.302, 22.169], [10.251, 14.381, 22.169], [14.649, 11.842, 22.169], [14.649, 16.92, 22.169]]}, "notes_on_the_results": {"warnings": ["The ceramic's top, from which the height is taken, is at its highest B, and 0.23 Å above the bare face's. Of the atoms in its outer 1 Å, 9 of 18 B have risen by 0.14 to 0.23 Å. The rest have kept their heights within 0.1 Å."]}, "run_times": ["search of a film's placings with PET-MAD (148 atoms): 107 s on 16 vCPUs (AMD EPYC).", "r²SCAN+rVV10 relaxation of a slab, 5 runs (64 to 148 atoms): 63 to 1,299 s each on 16 vCPUs (AMD EPYC, Intel Xeon)."]}